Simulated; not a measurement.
{"formula": "Ca5SeS4", "space_group": "C2/m", "property": "point defect", "of": {"defect": "Ca vacancy", "site": ["Ca", "2a", 0, 0, 0]}, "method": {"name": "r²SCAN supercell at one k-point, searched from several starting structures in PBEsol, corrected for its size, and set against HSE06's band edges", "program": "VASP 6.6.1, with our DFT code for the band edges and the permittivity, and pydefect 0.10.1 for the correction", "known_error": "This sort of defect wasn't checked systematically, but donors' levels deeper than 0.1 eV were 0.4 eV from measured ones on average, and anion vacancies' 0.6 eV, and localised holes were up to 0.8 eV too deep; formation energies were 0.5 eV off for Schottky and Frenkel pairs, nearly all in halides, and a like calculation of neutral oxygen vacancies was 0.8 eV off."}, "notes": ["At a charge of 0 or above, the vacancy's holes can bond the anions around it in many ways. So further starting structures brought those anions together, or moved one towards the empty site. The most promising new structures, if any, were also relaxed in r²SCAN, and count where it finds them clearly lower. A still lower one isn't ruled out.", "The remaining notes are on the crystal's structure and ground state.", "The gap in r²SCAN is typically 20 to 30% too narrow, by our tests."], "caution": "Some of these results are doubtful; see the notes after them.", "values": {"host_band_gap_eV": 3.23, "stable_charges": null, "transition_levels": [{"charges": "0/-1", "above_valence_band_eV": null, "below_conduction_band_eV": null}, {"charges": "-1/-2", "above_valence_band_eV": 0.69, "below_conduction_band_eV": 2.54, "kind": "hole localised at the defect"}], "formation_energy_with_fermi_level_at_valence_band_top_eV": {"+2": 2.42, "0": null, "-1": 3.61, "-2": 4.3}, "formation_energy_with_fermi_level_in_mid_gap_eV": 1.07, "growth_for_these_energies": {"favours_the_defect": "most", "chemical_potentials_from_elements_at_0_K_eV": {"Ca": -4.65}, "in_equilibrium_with": ["the phases into which the crystal would decompose, in its place", "elemental Se", "solid CaSe from the Materials Project"]}, "opposite_growth": {"chemical_potentials_from_elements_at_0_K_eV": {"Ca": 0.0}, "in_equilibrium_with": ["the phases into which the crystal would decompose, in its place", "elemental Ca"], "adds_to_formation_energy_eV": 4.65}, "unpaired_electrons": {"-1": 1, "-2": 0}, "capture_of_a_carrier": {"charge_before": -1, "captures": "electron", "zero_phonon_line_eV": 2.54, "relaxation_energy_eV": 0.43, "mean_phonon_energy_meV": 30, "huang_rhys_factor": 14.5, "classical_barrier_to_nonradiative_capture_eV": 2.59, "emission_peak_if_radiative_eV": 2.11, "emission_width_at_300_K_eV": 0.37}}, "structure": {"cell": {"a": 13.471, "b": 4.06, "c": 9.952, "beta": 119.5}, "sites": [["Ca", "2a", 0, 0, 0], ["Ca", "4i", 0.2022, 0, 0.805], ["Ca", "4i", 0.3968, 0, 0.6038], ["Se", "2c", 0, 0, 0.5], ["S", "4i", 0.2004, 0, 0.298], ["S", "4i", 0.4006, 0, 0.0993]], "relaxed_in": "r²SCAN", "starting_structure": "a calculated one from the Alexandria database"}, "ground_state": {"method": "r²SCAN", "program": "our DFT code", "energy_above_hull_meV_per_atom": 6, "magnetic_order": "none"}, "notes_on_the_results": {"notes": ["Charges from +4 to −2 were calculated, in a supercell of 50 atoms whose images lie 10.0 Å apart. There, at one mean-value k-point, away from Γ, VASP relaxed 39 defect structures with PBEsol, and then, with r²SCAN, the best at each charge that the defect held. A relaxation stops, often at its first step in the second functional, once it is predicted to gain under 4 meV more in the first or 8 meV in the second, and that gain is counted. One that runs out of steps may have up to 50 meV left. The size correction (after Kumagai and Oba) uses a static permittivity of 10.9 to 11.0 by axis. Of three sites it is on the one that is lowest at a charge of −2, by 0.04 and 0.05 eV in PBEsol. Its other charges were started only there, and on another site its levels may differ.", "Aligned by the mean electrostatic potential, HSE06's valence-band top lies 0.36 eV below r²SCAN's, and its conduction-band bottom 0.21 eV above r²SCAN's, whose gap is 2.66 eV with the supercell's settings. Unless it is said below, a deep level stays put while those edges move, so its depth changes by that edge's shift.", "The level (0/−1) isn't given: a further hole may well be held like the one before it, but this method can't show how deeply. At the level (−1/−2) the hole is localised on a single S (one with 5 Ca neighbours). Its energy is taken from the orbital that it empties, in the distorted cell with that orbital filled, since r²SCAN would spread it out, and moves with the valence-band top from r²SCAN to HSE06.", "At a charge of −2, its 6 nearest S (at first 2.86 Å away) move about 0.1 Å outwards. At a charge of +2, one S atom nearby moves 2.4 Å, into the empty site, and then has 2 S at 2.11 Å. At a charge of −1 the defect has the localised hole. 56% of its orbital is on one S. The S's 5 bonds to Ca, of 2.77 to 2.82 Å, lengthen by between 0.06 and 0.16 Å.", "At a charge of 0 it or the atoms near it can rearrange, but the best such structure that was found misses being stable by 0.41 eV where it comes nearest: one S atom nearby moves 1.0 Å towards the site, and then has 1 S at 2.13 Å, while one other S atom moves 1.0 Å towards the site.", "These energies put the crystal 6 meV per atom above its competing phases of other formulas, which is within the functional's error, so it is taken as level with them, which narrows the chemical potentials' range or fixes them.", "At a charge of −1 the defect can capture an electron from the conduction-band bottom, which frees 2.54 eV. The atoms then move, by 1.6 amu^½ Å in mass-weighted distance, and give 0.43 eV to phonons, so the emission peaks at 2.11 eV. Of that relaxation, 0.22 eV is the correction for the cell's size, mostly for the ions' polarisation beyond it. The motion and its forces are only those within the cell. By the forces that set off that motion, the phonons' mean energy is 30 meV, and so the Huang–Rhys factor is 14. That makes the band 0.27 eV wide at half its height in the cold, and 0.37 eV at 300 K. The two states' parabolas cross 2.6 eV up, which is the classical barrier to capture without light. Any error in HSE06's gap passes into these energies. Stiff modes rule the phonons' mean energy, so the Huang–Rhys factor is a lower bound. In our tests in GaN, this method's emission peaks were 0.15 to 0.9 eV too low.", "These further numbers aren't settled. By r²SCAN's own states, at +4, +3, +2, +1, 0 and −2, without the trapped one, (+2/−2) lies 0.47 eV above the valence-band top.", "Whether a charge more positive than 0 is stable isn't known, since that turns on an energy that this method can't give.", "These numbers aren't settled, and are only for information. The charges that came out stable are +2, −1 and −2. With the Fermi level at the valence-band top, the formation energy came out at 3.08 eV at a charge of +4, 3.17 eV at +3 and 3.55 eV or less at 0. A bound isn't a run's energy, but that of the next charge with a weakly bound carrier added. Counted from the valence-band top, the runs put the level (+2/−1) at 0.40 eV.", "With the Fermi level less than 1.08 eV below the conduction-band bottom its energy is below zero, so it would form until it had pushed the Fermi level back.", "Only the nearest neighbours are listed, so longer bonds may be left out. HSE06 often makes so wide a gap too narrow, by a few tenths of an eV or, in the widest, by over 2 eV, so levels may lie further from one edge or both than is given, and one just inside the true gap may be missed. The edges' error also passes into the formation energies of charged states, and of those with a shallow or localised carrier."]}, "run_times": {"this_property": ["Our DFT code, r²SCAN single point (10 atoms, 48 k-points): 5 s on 4 vCPUs (AMD EPYC).", "Our DFT code, HSE06 single point with band energies (10 atoms, 54 k-points, bands at 2 k-points): 95 s on 16 vCPUs (AMD EPYC).", "Our DFT code, r²SCAN single point with band energies (10 atoms, 108 k-points, bands at 4 k-points): 15 s on 4 vCPUs (AMD EPYC).", "Our DFT code, r²SCAN DFPT Γ-point phonons, permittivity and Born charges with their ground state (10 atoms, 48 k-points, further k-points of its own for the field's response): 38 s on 16 vCPUs (AMD EPYC).", "pydefect, finite-size charge corrections, 41 runs: 2 to 4 s each on 4 vCPUs (Intel Xeon), summing to 94 s.", "Its runs, timed or not, include those on the perfect crystal, and any on an element, but not those behind its hull of competing phases."]}}